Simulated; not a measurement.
{"formula": "Be4TeO7", "space_group": "F-43m", "property": "electric field gradients and quadrupole couplings", "method": {"name": "r²SCAN", "program": "dft", "known_error": "In our tests on 74 crystals, 83 quadrupole couplings of various elements lay typically 10% from the measured ones, and within 25% four times in five, though small ones can be far off."}, "notes": ["The gradients are for atoms at rest. Vzz is the tensor's principal value of largest size. A coupling is the size of eQVzz/h, for the isotope's tabulated quadrupole moment Q (Stone, IAEA, INDC(NDS)-0833, 2021). A site's number counts its element's sites in the structure's order.", "Spin–orbit coupling is left out, which can move the gradients at and beside Te. In our tests it moved some heavy elements' by next to nothing, and Bi's in Bi₂Se₃ by over half.", "The remaining notes are on the crystal's structure and ground state.", "The gap in r²SCAN is typically 20 to 30% too narrow, by our tests."], "structure": {"cell": {"a": 7.581}, "sites": [["Be", "16e", 0.373, 0.373, 0.373], ["Te", "4a", 0, 0, 0], ["O", "4c", 0.25, 0.25, 0.25], ["O", "24f", 0.2533, 0, 0]], "relaxed_in": "r²SCAN", "starting_structure": "a measured one from the Crystallography Open Database"}, "values": {"sites": {"Be": {"Vzz_1e21_V_per_m2": 0.048, "asymmetry": 0.0, "isotope": "9Be", "quadrupole_coupling_size_MHz": 0.061, "highest_NQR_line_MHz": 0.031}, "Te": {"Vzz_1e21_V_per_m2": 0.0}, "O1": {"Vzz_1e21_V_per_m2": 0.0}, "O2": {"Vzz_1e21_V_per_m2": 12.0, "asymmetry": 0.73, "Vzz_axis": "along ⟨100⟩", "isotope": "17O", "quadrupole_coupling_size_MHz": 7.45, "highest_NQR_line_MHz": 2.06}}}, "ground_state": {"method": "r²SCAN", "program": "dft", "energy_above_hull_meV_per_atom": 0, "magnetic_order": "none"}, "notes_on_the_results": {"notes": ["By Löwdin's projections, O2's p orbital along the axis of Vzz holds 1.49 electrons, and the two across it 1.78 each on average. These counts move charge from anions to cations, so they compare only between sites with like neighbours, and to about 0.03 electron. In our tests such counts followed large changes of a gradient, but not always those of about 10%."]}, "run_times": {"this_property": ["r²SCAN single point with electric field gradients (12 atoms, 7×7×7 k-mesh): 6 s on 4 vCPUs (AMD EPYC).", "r²SCAN single point (12 atoms, 7×7×7 k-mesh): 6 s on 4 vCPUs (Intel Xeon).", "Together these used 48 vCPU-seconds."]}}